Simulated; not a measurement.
{"formula": "UO2", "space_group": "Fm-3m", "property": "the elastic constants, and the bulk, shear and Young's moduli", "method": {"name": "small strains, starting from the crystal as relaxed in PBE", "program": "our DFT code", "run_in": "PBE", "as_run": ["Our DFT code strained the relaxed crystal, in PBE."], "in_general": "The cell is strained slightly along each independent direction, its atoms are relaxed, and the elastic constants are read from the stresses, in the ground state's own method and magnetic order. The moduli are Hill's means for a dense polycrystal at 0 K. They say how a perfect crystal gives at first, and nothing of when it yields or breaks. Our DFT code, VASP or ABINIT gives the forces and stresses, and our own scripts fit the constants to them. Outside our DFT code they also relax the atoms, and they correct VASP's stress for its cutoff.", "caveats": ["The ground state's runs didn't search the filling of the open d or f shell, so a state of lower energy, perhaps with a gap, may have been missed."]}, "notes": ["Our DFT code strained the relaxed crystal, in PBE."], "structure": {"cell": {"a": 5.423}, "sites": [["U", "4a", 0, 0, 0], ["O", "8c", 0.25, 0.25, 0.25]], "relaxed_in": "PBE", "starting_structure": "a measured one from the Crystallography Open Database"}, "values": {"bulk_modulus_in_GPa": 200, "shear_modulus_in_GPa": 88, "Young's_modulus_in_GPa": 229}, "notes_on_the_results": {"notes": ["Elastic constants in GPa (atoms relaxed under strains of about 2%): C₁₁ = 372, C₁₂ = 114, C₄₄ = 67.1.", "A polycrystal, by Hill's mean: bulk modulus 200 GPa, shear modulus 87.5 GPa, Young's modulus 229 GPa, Poisson's ratio 0.31."]}, "run_times": {"this_calculation": ["Our DFT code, PBE relaxation in a fixed cell for the elastic constants, 2 runs (3 atoms, 19×19×19 k-mesh, spin-polarised, 3 steps): 21 to 61 s each on 16 vCPUs (AMD EPYC).", "Our DFT code, PBE relaxation in a fixed cell for the elastic constants (3 atoms, 19×19×19 k-mesh, spin-polarised, 1 step): 6 s on 4 vCPUs (AMD EPYC).", "Together these used 22 vCPU-minutes."]}}